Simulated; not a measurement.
{"material": "amorphous SiO₂/largely crystalline HfO₂ with an oxide layer of 75% Li and 25% Sr", "family": "dipole layers between amorphous silica and largely crystalline hafnia", "design": {"dopant": "Sr", "codopant": "Li", "share": 75}, "added_cations_1e14_per_cm2": {"Li": 5.44, "Sr": 1.81}, "method": "Learned potentials made this structure. NEP89 quenched the two films, and PET-MAD relaxed them, and then, with every mass set to 25 u, melted the middle of the stack at 5000 K, held it at 3200 K for 4.5 ps, cooled it to 1400 K in 9 ps and then to 100 K, and relaxed it. r²SCAN at 500 eV (PAW, Γ point, dipole correction) then relaxed it for up to 12 steps, towards 0.12 eV/Å. Atoms tagged 0 stayed where the potentials put them, and those tagged 2 moved as one body. The undoped stacks' and crystalline oxides' values were calculated beforehand in the DFT code, with the same PAW files. A threshold shift is the vacuum step of a blank, which is the same stack with a layer of HfO₂, less this stack's.", "check_against_measurements": "This method missed its check: for six elements, differences between mean shifts were 0.32 V off, where 0.25 was allowed and predicting no change gives 0.44. That supports a large change's direction, and not its size. The other quantities are unchecked. No measured shift was compared for Li. Measured with Sr alone, in other stacks: the most negative of five caps of unknown dose (Kirsch et al., Applied Physics Letters, 2008), whose shifts were 0.25 to 0.6 V in size (Sivasubramani et al., VLSI Symposium 2007).", "limits": "There is no silicon channel, gate metal or fixed charge, and the layer was put at the interface by hand. The potentials have no explicit long-range electrostatics. PET-MAD's energies favour large dipoles more than r²SCAN's do, so it probably exaggerates differences between layers. The slab's free faces can set its gap. The melt's height is fixed by an assumed volume for each oxide, which the added thickness mostly repeats.", "note": "This is one small glass. Its step scatters from glass to glass by 0.6 to 1.2 V, depending on the layer, so only the mean of many is a prediction. A state's shares are as the DFT code divides it among the atoms, and another division would give other shares.", "zero_of_the_shifts": "The blank only adds HfO₂ to HfO₂, which should shift nothing, yet its vacuum step lies 0.26 ± 0.05 V from that of the stack with no layer, for an unknown cause. So the zero of these shifts is unsure by about that much, and those from the blank were mostly more negative than the measured ones.", "threshold_shift_of_all_cells_V": {"mean": -1.035, "standard_error": 0.076, "cells": 128, "mean_from_the_stack_with_no_layer": -0.77}, "r2SCAN": {"vacuum_step_hafnia_less_silica_eV": -0.538, "slab_gap_eV": 4.339, "highest_filled_state_shares": {"O": 0.95, "Si": 0.0, "Hf": 0.04, "Li": 0.0, "Sr": 0.0}, "lowest_empty_state_shares": {"O": 0.44, "Si": 0.01, "Hf": 0.54, "Li": 0.01, "Sr": 0.0}, "threshold_shift_V": -1.032, "largest_force_left_eV_per_angstrom": 0.06, "dopants": {"Li": {"effective_coordination_number": 3.01, "oxygen_bond_angstrom": 1.925, "share_of_its_oxygens_on_Si": 0.56, "share_of_its_oxygens_on_Hf": 0.61}, "Sr": {"effective_coordination_number": 5.52, "oxygen_bond_angstrom": 2.54, "share_of_its_oxygens_on_Si": 0.83, "share_of_its_oxygens_on_Hf": 0.5}}, "Si_O_Si_bridges": 41, "oxygens_on_one_Si": 14, "O_O_bonds": 0}, "structure_from_the_learned_potentials": {"cell_angstrom": [10.5, 10.5, 28.0], "elements": "O Si Si O O Si Si O O Si O O O O O O Si Si O O O O O Si O O O O O Si O O Si Si Si O O O O O Si O Si O O Si O Si O O O O O O Si Si Si O Si O Si O O O O O Si Si Si O O O O O O O Hf O O Hf Hf O Hf O Hf O O Hf O O O Hf O O Hf O Hf O O Hf O O O O Hf O O O Hf Hf O O O Hf O Hf O Hf O O O Hf O Hf O Hf O O O Hf O O Hf O O Hf O Hf O O O Hf O O Li Li O Sr Li O Li O Sr O Li O Li", "tags": "0111011010010010000011001111000001011000110100110100011000110100110110001221211212112121121222211112112222122112222121112112211212111221221121221111111111111", "positions_angstrom": [[3.617, 1.126, 7.467], [1.397, 1.641, 10.951], [7.517, 0.506, 11.686], [7.946, 0.795, 10.147], [2.63, 7.328, 5.64], [3.889, 7.048, 15.43], [6.386, 3.105, 11.974], [6.095, 4.151, 5.877], [7.43, 7.419, 12.357], [1.507, 3.139, 6.263], [9.418, 0.23, 6.094], [2.001, 8.203, 10.082], [2.141, 4.634, 6.024], [0.182, 6.115, 6.086], [6.001, 3.065, 10.363], [10.441, 2.784, 5.931], [6.279, 2.517, 6.068], [1.749, 6.162, 6.416], [7.219, 9.412, 6.946], [8.988, 1.961, 8.017], [7.68, 2.098, 12.246], [1.113, 3.096, 11.594], [2.459, 2.173, 5.366], [8.832, 9.543, 7.047], [8.491, 5.488, 10.831], [9.664, 7.872, 13.726], [2.315, 6.711, 14.985], [2.972, 0.692, 14.535], [9.32, 8.074, 6.651], [2.61, 7.685, 8.736], [4.846, 8.746, 6.407], [6.202, 2.205, 7.666], [6.778, 5.261, 6.868], [8.891, 8.252, 12.387], [9.443, 6.507, 7.022], [0.092, 1.21, 10.089], [6.896, 4.636, 12.507], [1.699, 2.822, 7.858], [9.465, 6.393, 8.654], [7.808, 2.2, 5.616], [1.339, 4.755, 11.749], [4.601, 8.362, 11.263], [3.26, 8.761, 6.184], [0.569, 5.239, 13.058], [5.09, 1.649, 5.351], [9.194, 1.832, 6.392], [2.738, 1.665, 9.966], [1.514, 0.467, 13.774], [9.324, 9.931, 8.545], [0.553, 5.393, 10.426], [3.969, 6.852, 9.05], [2.619, 8.9, 7.661], [6.53, 4.688, 8.368], [1.774, 0.576, 12.124], [7.178, 5.983, 11.603], [3.077, 2.262, 8.494], [6.088, 8.315, 7.313], [6.265, 6.781, 6.823], [9.763, 6.31, 10.228], [6.022, 0.072, 11.93], [3.602, 1.123, 5.836], [5.309, 2.958, 13.132], [8.343, 5.433, 6.523], [1.749, 6.509, 8.024], [8.54, 9.854, 12.291], [2.844, 5.229, 11.532], [5.746, 3.326, 8.745], [9.256, 0.888, 9.23], [5.128, 7.493, 10.043], [5.972, 8.356, 8.946], [3.092, 10.142, 5.333], [4.138, 3.494, 8.594], [6.616, 9.61, 19.078], [0.264, 7.917, 20.643], [0.312, 9.668, 22.598], [1.663, 9.637, 19.061], [1.678, 9.666, 21.123], [6.382, 6.155, 18.931], [1.302, 9.372, 14.165], [6.927, 2.659, 21.142], [0.452, 8.141, 18.405], [5.516, 0.914, 20.653], [7.928, 2.71, 17.109], [3.57, 4.719, 17.936], [9.519, 4.41, 22.234], [4.332, 2.36, 18.407], [8.371, 9.664, 22.663], [0.414, 4.408, 18.349], [1.204, 3.885, 16.605], [8.038, 4.409, 20.855], [7.663, 2.971, 15.172], [6.927, 6.16, 21.141], [3.114, 9.664, 22.657], [8.373, 6.164, 22.663], [1.678, 2.665, 21.12], [7.029, 0.932, 17.099], [5.569, 7.98, 18.316], [9.759, 1.974, 17.435], [9.891, 7.105, 16.734], [6.93, 9.661, 21.137], [1.495, 8.673, 16.687], [4.395, 3.166, 15.616], [5.557, 2.66, 22.614], [5.511, 4.409, 20.655], [1.677, 6.166, 21.123], [2.793, 7.917, 20.839], [7.694, 5.632, 15.002], [8.041, 7.911, 20.85], [9.517, 7.912, 22.233], [5.337, 4.305, 18.594], [4.048, 8.579, 14.81], [5.513, 7.905, 20.654], [8.372, 2.659, 22.667], [9.519, 0.913, 22.232], [5.558, 6.158, 22.614], [3.056, 9.862, 16.125], [0.262, 4.415, 20.642], [5.655, 0.854, 18.498], [7.057, 7.919, 17.051], [6.475, 4.445, 16.926], [0.314, 2.666, 22.599], [3.007, 3.044, 17.012], [9.006, 4.588, 17.775], [4.26, 4.414, 22.235], [5.556, 9.662, 22.604], [0.581, 7.66, 15.133], [1.118, 6.205, 18.911], [2.795, 0.914, 20.837], [9.723, 9.707, 18.25], [4.26, 7.913, 22.235], [1.968, 1.047, 16.984], [4.472, 9.967, 17.551], [0.537, 0.813, 18.487], [2.791, 4.418, 20.839], [0.313, 6.164, 22.6], [6.008, 4.265, 14.828], [0.266, 0.919, 20.641], [4.262, 0.912, 22.234], [6.808, 2.722, 18.99], [1.406, 2.712, 19.019], [8.044, 0.912, 20.847], [7.96, 6.137, 16.801], [3.115, 2.665, 22.65], [3.114, 6.167, 22.655], [4.498, 10.26, 10.986], [5.731, 8.851, 12.739], [4.156, 7.314, 17.033], [9.5, 3.459, 13.591], [3.303, 5.151, 9.764], [9.718, 7.727, 11.065], [0.534, 2.099, 15.974], [5.924, 6.198, 10.616], [2.464, 7.62, 12.274], [4.87, 5.943, 14.795], [4.221, 1.979, 14.173], [0.406, 1.519, 14.227], [7.958, 9.704, 17.57]]}, "structure_after_r2SCAN": {"cell_angstrom": [10.5, 10.5, 28.0], "elements": "O Si Si O O Si Si O O Si O O O O O O Si Si O O O O O Si O O O O O Si O O Si Si Si O O O O O Si O Si O O Si O Si O O O O O O Si Si Si O Si O Si O O O O O Si Si Si O O O O O O O Hf O O Hf Hf O Hf O Hf O O Hf O O O Hf O O Hf O Hf O O Hf O O O O Hf O O O Hf Hf O O O Hf O Hf O Hf O O O Hf O Hf O Hf O O O Hf O O Hf O O Hf O Hf O O O Hf O O Li Li O Sr Li O Li O Sr O Li O Li", "tags": "0111011010010010000011001111000001011000110100110100011000110100110110001221211212112121121222211112112222122112222121112112211212111221221121221111111111111", "positions_angstrom": [[3.617, 1.126, 7.467], [1.344, 1.664, 10.954], [7.479, 0.417, 11.656], [7.876, 0.701, 10.102], [2.63, 7.328, 5.64], [3.916, 6.77, 15.065], [6.398, 2.956, 11.866], [6.095, 4.151, 5.877], [7.341, 7.31, 12.321], [1.507, 3.139, 6.263], [9.418, 0.23, 6.094], [1.978, 8.21, 10.062], [2.141, 4.634, 6.024], [0.182, 6.115, 6.086], [6.025, 2.954, 10.286], [10.441, 2.784, 5.931], [6.279, 2.517, 6.068], [1.749, 6.162, 6.416], [7.219, 9.412, 6.946], [8.988, 1.961, 8.017], [7.712, 2.011, 12.166], [1.079, 3.082, 11.73], [2.459, 2.173, 5.366], [8.832, 9.543, 7.047], [8.388, 5.428, 10.759], [9.492, 7.791, 13.731], [2.39, 6.406, 14.596], [2.846, 0.485, 14.375], [9.32, 8.074, 6.651], [2.61, 7.685, 8.736], [4.846, 8.746, 6.407], [6.202, 2.205, 7.666], [6.778, 5.261, 6.868], [8.781, 8.164, 12.363], [9.443, 6.507, 7.022], [0.01, 1.294, 10.109], [6.812, 4.49, 12.399], [1.699, 2.822, 7.858], [9.465, 6.393, 8.654], [7.808, 2.2, 5.616], [1.262, 4.756, 11.838], [4.624, 8.363, 11.243], [3.26, 8.761, 6.184], [0.45, 5.316, 13.152], [5.09, 1.649, 5.351], [9.194, 1.832, 6.392], [2.688, 1.735, 9.974], [1.405, 0.21, 13.581], [9.324, 9.931, 8.545], [0.45, 5.318, 10.513], [3.969, 6.852, 9.05], [2.619, 8.9, 7.661], [6.53, 4.688, 8.368], [1.756, 0.469, 11.973], [7.087, 5.881, 11.574], [3.077, 2.262, 8.494], [6.088, 8.315, 7.313], [6.265, 6.781, 6.823], [9.689, 6.252, 10.23], [5.976, 0.045, 11.949], [3.602, 1.123, 5.836], [5.224, 2.737, 12.898], [8.343, 5.433, 6.523], [1.749, 6.509, 8.024], [8.477, 9.76, 12.249], [2.757, 5.232, 11.621], [5.746, 3.326, 8.745], [9.211, 0.884, 9.232], [5.131, 7.485, 10.031], [5.972, 8.356, 8.946], [3.092, 10.142, 5.333], [4.138, 3.494, 8.594], [6.404, 9.223, 18.719], [-0.023, 7.499, 20.281], [0.026, 9.25, 22.236], [1.413, 9.214, 18.696], [1.391, 9.248, 20.761], [6.157, 5.724, 18.611], [1.309, 9.097, 13.94], [6.64, 2.242, 20.779], [0.257, 7.692, 18.033], [5.229, 0.497, 20.291], [7.656, 2.28, 16.827], [3.223, 4.27, 17.599], [9.232, 3.993, 21.871], [4.07, 1.939, 17.915], [8.084, 9.246, 22.301], [0.207, 4.009, 18.004], [0.873, 3.445, 16.184], [7.752, 3.992, 20.492], [7.44, 2.598, 14.906], [6.64, 5.743, 20.779], [2.827, 9.247, 22.295], [8.086, 5.746, 22.301], [1.391, 2.248, 20.758], [6.712, 0.524, 16.725], [5.414, 7.565, 17.996], [9.443, 1.467, 17.094], [9.815, 6.481, 16.42], [6.643, 9.244, 20.775], [1.323, 8.119, 16.328], [4.156, 2.978, 15.249], [5.27, 2.242, 22.252], [5.225, 3.991, 20.293], [1.39, 5.749, 20.761], [2.506, 7.499, 20.477], [7.732, 5.198, 14.765], [7.755, 7.494, 20.488], [9.23, 7.495, 21.871], [5.027, 3.892, 18.233], [4.059, 8.338, 14.513], [5.226, 7.488, 20.292], [8.085, 2.242, 22.304], [9.232, 0.495, 21.87], [5.271, 5.74, 22.252], [2.773, 9.467, 15.816], [-0.025, 3.997, 20.279], [5.36, 0.414, 18.134], [6.94, 7.499, 16.765], [6.249, 4.097, 16.627], [0.027, 2.248, 22.236], [2.73, 2.648, 16.567], [8.778, 4.109, 17.537], [3.973, 3.996, 21.873], [5.27, 9.244, 22.242], [0.471, 7.0, 14.789], [0.927, 5.779, 18.6], [2.509, 0.496, 20.475], [9.496, 9.22, 17.851], [3.974, 7.495, 21.873], [1.662, 0.593, 16.656], [4.185, 9.504, 17.26], [0.247, 0.361, 18.154], [2.504, 4.0, 20.477], [0.026, 5.746, 22.237], [5.853, 3.973, 14.565], [-0.02, 0.502, 20.279], [3.975, 0.495, 21.872], [6.495, 2.311, 18.639], [1.123, 2.29, 18.646], [7.757, 0.494, 20.484], [7.824, 5.705, 16.569], [2.828, 2.247, 22.288], [2.828, 5.749, 22.292], [4.496, 10.225, 10.956], [5.554, 8.825, 12.911], [4.098, 6.85, 16.68], [9.436, 3.312, 13.686], [3.504, 5.12, 9.956], [9.643, 7.655, 11.066], [0.231, 1.6, 15.731], [5.821, 6.122, 10.597], [2.528, 7.661, 12.229], [4.968, 5.766, 14.382], [4.134, 1.692, 13.879], [0.221, 1.192, 13.977], [7.728, 9.308, 17.178]]}, "run_times": ["melt and quench of 2 cells with the learned potential PET-MAD, 64 runs (157 atoms): 3,216 to 5,076 s each on 4 vCPUs (AMD EPYC).", "r²SCAN relaxation, 128 runs (157 atoms): 80 to 782 s each on 16 vCPUs (AMD EPYC, Intel Xeon).", "HSE06 single point, 4 runs (157 atoms): 375 to 654 s each on 16 vCPUs (AMD EPYC)."]}